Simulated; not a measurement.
{"series": "Crystals in Im-3 with 4 Ru, 12 Sb and 1 X in the primitive cell: Hall coefficients", "what_changes": "the element X, and at times its site or the structure's type", "about": "These values are gathered from the members' own records, and the series may have further members that aren't given here. A pair of members is compared in the methods that have both. The methods disagree on it if two put it in opposite orders, each by more than any stated margin, and it's otherwise too close to tell if one is within that margin. Signs are counted likewise. A percentage is null where the mean size is within the margin. Agreement between methods doesn't show that they're right.", "quantities": [{"quantity": "the mean weak-field Hall coefficient at 295 K, for equal mean free paths, in 1e-10 m³/C", "methods_and_checks": ["Plane-wave PAW DFT, on perfect crystals at zero pressure, some of which may really be disordered, or stable only at another pressure or temperature. The main method is r²SCAN. Every method takes the main one's 0 K lattice. The transport is semiclassical, and the scattering isn't calculated: all states are assumed to have equal paths. The mean is a third of the Hall tensor's trace, and is negative for electrons. Our Hall coefficients missed their lab check, which was fixed beforehand for equal paths. In 15 nonmagnetic compounds at room temperature, two of them silicides and none an aluminide, the main method's differed from the measured ones by a median 59%, with one sign wrong, and 5 of 14 elements' signs were wrong too. For equal times the compounds' differed by 57%, with no sign wrong. With the phonons' own scattering they differed by 39%, with no sign wrong, in the 14 that gave a value. Most of the measurements are of films or were read off figures, and three doubtful ones were left out. Other studies of three of our worst misses, which we looked for only afterwards, differ from those used by up to tenfold and lie nearer to ours, so these figures may overstate our errors up to twofold."], "members": [{"member": "SrRu4Sb12 (Im-3)", "note": "In HSE06 the program warned of a possible lower state, with a gap or unpaired spins, though true metals can get that warning too. None was searched for. At 0 K, finer settings move r²SCAN's Hall tensor for equal times by over 5% of its largest component. In r²SCAN its bands' parts of the mean Hall coefficient for equal paths nearly cancel, so unequal scattering could change even its sign. In r²SCAN and HSE06 the Hall tensor's terms change sharply with energy, which our row of energies may not resolve, so at 295 K it may be 10% off or more. ", "r²SCAN": 10.3, "PBEsol": 11.1, "LAK": 10.1, "HSE06": 31.6, "r²SCAN with spin–orbit coupling": 1.16}, {"member": "BaRu4Sb12 (Im-3)", "note": "In HSE06 the program warned of a possible lower state, with a gap or unpaired spins, though true metals can get that warning too. None was searched for. The mean Hall coefficient's sign depends on the scattering: r²SCAN's for equal paths is the opposite of that for equal times, and so may be wrong. In r²SCAN its bands' parts of the mean Hall coefficient for equal paths nearly cancel, so unequal scattering could change even its sign. In r²SCAN, PBEsol and LAK the Hall tensor's terms change sharply with energy, which our row of energies may not resolve, so at 295 K it may be 10% off or more.", "r²SCAN": 6.36, "PBEsol": 7.5, "LAK": 6.76, "HSE06": 25.3, "r²SCAN with spin–orbit coupling": -0.948}, {"member": "LaRu4Sb12 (Im-3)", "r²SCAN": 15.7, "PBEsol": 16.1, "LAK": 16.1, "HSE06": 12.2, "r²SCAN with spin–orbit coupling": 13.9}], "agreement": {"margin": 0.05, "all methods": {"on_each_member's_sign": {"agree": 2, "disagree": 1}, "on_each_pair's_order": {"agree": 1, "disagree": 2}}, "PBEsol against r²SCAN": {"on_each_member's_sign": {"agree": 3, "disagree": 0}, "on_each_pair's_order": {"agree": 3, "disagree": 0}, "mean_difference": 0.78, "mean_absolute_difference_as_percent_of_the_mean_size": 7.2, "mean_absolute_difference_in_changes_between_members_as_percent_of_their_mean_size": 7.9}, "LAK against r²SCAN": {"on_each_member's_sign": {"agree": 3, "disagree": 0}, "on_each_pair's_order": {"agree": 3, "disagree": 0}, "mean_difference": 0.2, "mean_absolute_difference_as_percent_of_the_mean_size": 3.1, "mean_absolute_difference_in_changes_between_members_as_percent_of_their_mean_size": 6.4}, "HSE06 against r²SCAN": {"on_each_member's_sign": {"agree": 3, "disagree": 0}, "on_each_pair's_order": {"agree": 1, "disagree": 2}, "mean_difference": 12.2, "mean_absolute_difference_as_percent_of_the_mean_size": 135.2, "mean_absolute_difference_in_changes_between_members_as_percent_of_their_mean_size": 265.5}, "r²SCAN with spin–orbit coupling against r²SCAN": {"on_each_member's_sign": {"agree": 2, "disagree": 1}, "on_each_pair's_order": {"agree": 3, "disagree": 0}, "mean_difference": -6.08, "mean_absolute_difference_as_percent_of_the_mean_size": 56.4, "mean_absolute_difference_in_changes_between_members_as_percent_of_their_mean_size": 78.6}}}, {"quantity": "the mean weak-field Hall coefficient at 295 K, for equal relaxation times, in 1e-10 m³/C", "methods_and_checks": ["Plane-wave PAW DFT, on perfect crystals at zero pressure, some of which may really be disordered, or stable only at another pressure or temperature. The main method is r²SCAN. Every method takes the main one's 0 K lattice. The transport is semiclassical, and the scattering isn't calculated: all states are assumed to have equal times. The mean is a third of the Hall tensor's trace, and is negative for electrons. Our Hall coefficients missed their lab check, which was fixed beforehand for equal paths. In 15 nonmagnetic compounds at room temperature, two of them silicides and none an aluminide, the main method's differed from the measured ones by a median 59%, with one sign wrong, and 5 of 14 elements' signs were wrong too. For equal times the compounds' differed by 57%, with no sign wrong. With the phonons' own scattering they differed by 39%, with no sign wrong, in the 14 that gave a value. Most of the measurements are of films or were read off figures, and three doubtful ones were left out. Other studies of three of our worst misses, which we looked for only afterwards, differ from those used by up to tenfold and lie nearer to ours, so these figures may overstate our errors up to twofold."], "members": [{"member": "SrRu4Sb12 (Im-3)", "note": "In HSE06 the program warned of a possible lower state, with a gap or unpaired spins, though true metals can get that warning too. None was searched for. At 0 K, finer settings move r²SCAN's Hall tensor for equal times by over 5% of its largest component. In r²SCAN its bands' parts of the mean Hall coefficient for equal paths nearly cancel, so unequal scattering could change even its sign. In r²SCAN and HSE06 the Hall tensor's terms change sharply with energy, which our row of energies may not resolve, so at 295 K it may be 10% off or more. ", "r²SCAN": 1.06, "PBEsol": 1.64, "LAK": 0.718, "HSE06": -1.05, "r²SCAN with spin–orbit coupling": -9.99}, {"member": "BaRu4Sb12 (Im-3)", "note": "In HSE06 the program warned of a possible lower state, with a gap or unpaired spins, though true metals can get that warning too. None was searched for. The mean Hall coefficient's sign depends on the scattering: r²SCAN's for equal paths is the opposite of that for equal times, and so may be wrong. In r²SCAN its bands' parts of the mean Hall coefficient for equal paths nearly cancel, so unequal scattering could change even its sign. In r²SCAN, PBEsol and LAK the Hall tensor's terms change sharply with energy, which our row of energies may not resolve, so at 295 K it may be 10% off or more.", "r²SCAN": -1.85, "PBEsol": -1.37, "LAK": -2.96, "HSE06": -6.86, "r²SCAN with spin–orbit coupling": -9.58}, {"member": "LaRu4Sb12 (Im-3)", "r²SCAN": 22.7, "PBEsol": 23.4, "LAK": 22.1, "HSE06": 22.9, "r²SCAN with spin–orbit coupling": 20.5}], "agreement": {"margin": 0.05, "all methods": {"on_each_member's_sign": {"agree": 2, "disagree": 1}, "on_each_pair's_order": {"agree": 2, "disagree": 1}}, "PBEsol against r²SCAN": {"on_each_member's_sign": {"agree": 3, "disagree": 0}, "on_each_pair's_order": {"agree": 3, "disagree": 0}, "mean_difference": 0.587, "mean_absolute_difference_as_percent_of_the_mean_size": 6.9, "mean_absolute_difference_in_changes_between_members_as_percent_of_their_mean_size": 0.9}, "LAK against r²SCAN": {"on_each_member's_sign": {"agree": 3, "disagree": 0}, "on_each_pair's_order": {"agree": 3, "disagree": 0}, "mean_difference": -0.684, "mean_absolute_difference_as_percent_of_the_mean_size": 8.0, "mean_absolute_difference_in_changes_between_members_as_percent_of_their_mean_size": 3.1}, "HSE06 against r²SCAN": {"on_each_member's_sign": {"agree": 2, "disagree": 1}, "on_each_pair's_order": {"agree": 3, "disagree": 0}, "mean_difference": -2.31, "mean_absolute_difference_as_percent_of_the_mean_size": 28.6, "mean_absolute_difference_in_changes_between_members_as_percent_of_their_mean_size": 21.2}, "r²SCAN with spin–orbit coupling against r²SCAN": {"on_each_member's_sign": {"agree": 2, "disagree": 1}, "on_each_pair's_order": {"agree": 2, "disagree": 1}, "mean_difference": -6.99, "mean_absolute_difference_as_percent_of_the_mean_size": 81.9, "mean_absolute_difference_in_changes_between_members_as_percent_of_their_mean_size": 36.0}}}, {"quantity": "the transverse magnetoresistance at 295 K, in 10 T and for a path of 10 nm, in %", "methods_and_checks": ["Plane-wave PAW DFT, on perfect crystals at zero pressure, some of which may really be disordered, or stable only at another pressure or temperature. The main method is r²SCAN. Every method takes the main one's 0 K lattice. The transport is semiclassical, and the scattering isn't calculated: all states are assumed to have equal paths. It's a mean over three axes at right angles, and has no lab check."], "members": [{"member": "SrRu4Sb12 (Im-3)", "note": "In HSE06 the program warned of a possible lower state, with a gap or unpaired spins, though true metals can get that warning too. None was searched for.", "r²SCAN": 3.8, "PBEsol": 4.3, "LAK": 3.4, "HSE06": 3.9, "r²SCAN with spin–orbit coupling": 2.8}, {"member": "BaRu4Sb12 (Im-3)", "note": "In HSE06 the program warned of a possible lower state, with a gap or unpaired spins, though true metals can get that warning too. None was searched for.", "r²SCAN": 3.9, "PBEsol": 4.3, "LAK": 3.1, "HSE06": 3.6, "r²SCAN with spin–orbit coupling": 2.8}, {"member": "LaRu4Sb12 (Im-3)", "r²SCAN": 2.0, "PBEsol": 2.1, "LAK": 2.0, "HSE06": 2.1, "r²SCAN with spin–orbit coupling": 2.1}], "agreement": {"margin": 0.01, "all methods": {"on_each_member's_sign": {"agree": 3, "disagree": 0}, "on_each_pair's_order": {"agree": 2, "disagree": 1}}, "PBEsol against r²SCAN": {"on_each_member's_sign": {"agree": 3, "disagree": 0}, "on_each_pair's_order": {"agree": 2, "disagree": 0, "too_close_to_tell": 1}, "mean_difference": 0.333, "mean_absolute_difference_as_percent_of_the_mean_size": 10.3, "mean_absolute_difference_in_changes_between_members_as_percent_of_their_mean_size": 21.1}, "LAK against r²SCAN": {"on_each_member's_sign": {"agree": 3, "disagree": 0}, "on_each_pair's_order": {"agree": 2, "disagree": 1}, "mean_difference": -0.4, "mean_absolute_difference_as_percent_of_the_mean_size": 12.4, "mean_absolute_difference_in_changes_between_members_as_percent_of_their_mean_size": 42.1}, "HSE06 against r²SCAN": {"on_each_member's_sign": {"agree": 3, "disagree": 0}, "on_each_pair's_order": {"agree": 2, "disagree": 1}, "mean_difference": -0.0333, "mean_absolute_difference_as_percent_of_the_mean_size": 5.2, "mean_absolute_difference_in_changes_between_members_as_percent_of_their_mean_size": 21.1}, "r²SCAN with spin–orbit coupling against r²SCAN": {"on_each_member's_sign": {"agree": 3, "disagree": 0}, "on_each_pair's_order": {"agree": 2, "disagree": 0, "too_close_to_tell": 1}, "mean_difference": -0.667, "mean_absolute_difference_as_percent_of_the_mean_size": 22.7, "mean_absolute_difference_in_changes_between_members_as_percent_of_their_mean_size": 63.2}}}]}